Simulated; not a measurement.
{"formula": "KCuSe", "space_group": "Cmcm", "property": "effective masses", "method": {"name": "r²SCAN+rVV10 without spin–orbit coupling or phonons, as the bare bands' conductivity masses, averaged over each edge's carriers at 300 K", "program": "The DFT code and BoltzTraP2 26.3.1", "known_error": "In our tests against HSE06 with spin–orbit coupling, r²SCAN's mean masses were 8% off for the electrons of 12 semiconductors and 13% off for the holes of nine, which were mostly too light."}, "notes": ["A carrier's mass is the harmonic mean over directions.", "The distance to the next band is the least at one k-point, among the states within 0.1 eV of the edge.", "Coordinates of k are in the reciprocal axes of the conventional cell.", "The remaining notes are on the crystal's structure and ground state.", "r²SCAN+rVV10 puts Cu's and Ag's filled d levels too high, so such a compound's gap is typically 0.6 to 1.1 eV too narrow, and can close."], "values": {"electron_mass_mₑ": 0.37, "electron_masses_by_direction_mₑ": {"along c": 0.15, "along b": 1.5, "along a": 1.6}, "electron_density_of_states_mass_mₑ": 0.69, "effective_density_of_conduction_states_at_300_K_per_cm3": 1.4e+19, "conduction_bottom_at": "Γ", "distance_to_the_next_conduction_band_eV": 0.15, "hole_mass_mₑ": 0.61, "hole_masses_by_direction_mₑ": {"along c": 0.21, "along b": 6.0, "along a": 14}, "hole_density_of_states_mass_mₑ": 2.0, "effective_density_of_valence_states_at_300_K_per_cm3": 7.3e+19, "valence_top_at": "zone-boundary point k = (0, 1, 0)", "distance_to_the_next_valence_band_eV": 0.14}, "structure": {"cell": {"a": 4.802, "b": 14.674, "c": 4.915}, "sites": [["K", "4c", 0, 0.3531, 0.25], ["Cu", "4a", 0, 0, 0], ["Se", "4c", 0, 0.1299, 0.25]], "relaxed_in": "r²SCAN+rVV10", "starting_structure": "a calculated one from the Alexandria database"}, "ground_state": {"method": "r²SCAN+rVV10", "program": "dft", "energy_above_hull_meV_per_atom": 29, "magnetic_order": "none"}, "notes_on_the_results": {"notes": ["The remaining notes are on the crystal's structure and ground state.", "Another structure of this formula, a measured one (COD 7221372) in space group P6_3/mmc, lies 18 meV per atom below the crystal."]}, "run_times": {"this_property": ["r²SCAN+rVV10 single point with band energies (6 atoms, 75 k-points, bands at 62 k-points): 23 s on 4 vCPUs (Intel Xeon).", "r²SCAN+rVV10 single point with band energies, 5 runs (6 atoms, 75 k-points): from 8 s (bands at 254 k-points) to 12 s (bands at 145 k-points) on 16 vCPUs (Intel Xeon), summing to 52 s.", "BoltzTraP2, band interpolation and Boltzmann transport (6 atoms, 4 bands, 680 irreducible k-points): 24 s on 4 vCPUs (Intel Xeon).", "Together these used 17 vCPU-minutes."]}}